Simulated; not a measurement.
{"formula": "BiRhO3", "space_group": "R3c", "property": "electric field gradients and quadrupole couplings", "method": {"name": "r²SCAN", "program": "dft", "known_error": "In our tests on 74 crystals, 83 quadrupole couplings of various elements lay typically 10% from the measured ones, and within 25% four times in five, though small ones can be far off."}, "notes": ["The gradients are for atoms at rest. Vzz is the tensor's principal value of largest size. A coupling is the size of eQVzz/h, for the isotope's tabulated quadrupole moment Q (Stone, IAEA, INDC(NDS)-0833, 2021, and for Bi arXiv:2503.19488). The gradients are calculated with harder PAW data than usual, which can change the gradients at elements other than Bi by about a tenth.", "Spin–orbit coupling is left out, which can move the gradients at and beside Bi. In our tests it moved some heavy elements' by next to nothing, and Bi's in Bi₂Se₃ by over half.", "The remaining notes are on the crystal's structure and ground state.", "With spin–orbit coupling a gap in r²SCAN is usually too narrow, so it needn't be nearer the real one than the gap without."], "caution": "The crystal's structure or ground state is in some doubt; see the notes after the results.", "values": {"sites": {"Bi": {"Vzz_1e21_V_per_m2": -6.6, "asymmetry": 0.0, "Vzz_axis": "along c", "isotope": "209Bi", "quadrupole_coupling_size_MHz": 67.3, "highest_NQR_line_MHz": 11.2}, "Rh": {"Vzz_1e21_V_per_m2": 0.49, "asymmetry": 0.0}, "O": {"Vzz_1e21_V_per_m2": 7.8, "asymmetry": 0.16, "isotope": "17O", "quadrupole_coupling_size_MHz": 4.83, "highest_NQR_line_MHz": 1.44}}}, "structure": {"cell": {"a": 5.692, "c": 13.243}, "sites": [["Bi", "6a", 0, 0, 0], ["Rh", "6a", 0, 0, 0.2323], ["O", "18b", 0.0935, 0.3647, 0.3002]], "relaxed_in": "r²SCAN", "starting_structure": "a calculated one from the Alexandria database"}, "ground_state": {"method": "r²SCAN", "program": "dft", "energy_above_hull_meV_per_atom": 37, "magnetic_order": "none"}, "notes_on_the_results": {"notes": ["By Löwdin's projections, Bi's p orbital along the axis of Vzz holds 0.57 electrons, and the two across it 0.53 each on average. These counts move charge from anions to cations, so they compare only between sites with like neighbours, and to about 0.03 electron. In our tests an imbalance of under 0.2 electron followed the gradient poorly.", "The remaining notes are on the crystal's structure and ground state.", "Another structure of this formula, one built by analogy with a form of CaRhO₃, in space group Cmcm, lies 37 meV per atom below the crystal.", "Another structure of this formula, one from the Materials Project in space group Pnma, lies 12 meV per atom below the crystal.", "In our tests on compounds of Rh, Ir, Pd, Pt or Au with oxygen or a halogen, so narrow a gap in r²SCAN was typically 45 to 65% narrower than HSE06's, which may itself be too wide."]}, "run_times": {"this_property": ["r²SCAN single point with electric field gradients (10 atoms, 7×7×7 k-mesh, 800 eV cutoff): 19 s on 4 vCPUs (AMD EPYC).", "r²SCAN single point (10 atoms, 7×7×7 k-mesh): 14 s on 4 vCPUs (AMD EPYC).", "Together these used 2.2 vCPU-minutes."]}}